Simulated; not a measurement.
{"reaction": "Zr(NMe2)3(NEtMe) → Zr(NMe2)3 + NEtMe", "what": "Loss of NEtMe from tris(dimethylamido)(ethylmethylamido)zirconium as a radical, in the gas", "ligands": {"NMe2": "dimethylamido", "NEtMe": "ethylmethylamido"}, "about": "Each species is calculated as one uncharged molecule in vacuum, in its lowest form found, whatever its form in a real solid, liquid or vapour. Molecules are chosen to fill series, and some have never been made.", "series": ["Loss of NEtMe from M(NMe2)3(NEtMe) as a radical, in the gas", "Loss of X from Zr(NMe2)3X as a radical, in the gas", "Loss of NEtMe from Zr(NEtMe)Z3 as a radical, in the gas"], "method": {"program": "The DFT code, in Gaussian basis sets, with all electrons and scalar relativity (X2C).", "structures": "Shapes, conformers and spins were searched with the learned potential OrbMol-v2. The lowest few of each spin were then relaxed in PBE0-D3(BJ), which also gave the harmonic vibrations. That used x2c-TZVPPall on C and H, and the energies' basis on other atoms.", "energies": "Single points on those structures, each with a search for lower electronic states, in x2c-TZVPPall (quadruple zeta from K on) with added diffuse functions, and with no counterpoise correction. Open shells are unrestricted, and so is a singlet where that lowers it. Each species has the spin that is lowest in ωB97M-V, which is the main method. ωB97M(2) is a double hybrid. Its second-order term can fail badly for a partly filled d shell, above all in the first row.", "CCSD(T)": "On restricted Hartree–Fock orbitals, in x2c-TZVPPall, plus MP2's change on going to x2c-QZVPPall with added diffuse functions. Hf to Hg instead have cc-pwCVTZ-PP and cc-pwCVQZ-PP, with core potentials. The valence is correlated, with any shells just under it, and the rest is frozen. It isn't extrapolated to a complete basis.", "thermal_terms": "An ideal gas at 1 bar, of rigid rotors with PBE0-D3(BJ)'s unscaled harmonic vibrations. The entropy of modes under about 100 cm⁻¹ is damped by Grimme's formula. Only one conformer counts, so entropies and free energies of floppy molecules are rough. All the methods share these terms, and the spin–orbit shift.", "charges_and_bond_orders": "Intrinsic charges and spin populations come from the DFT code's own form of intrinsic atomic orbitals, and bond orders are Wiberg–Mayer indices in similar orbitals.", "spin_orbit_coupling": "Its shift is that of self-consistent two-component PBE0, in a triple-zeta basis with spin–orbit core potentials on heavy atoms. A light degenerate radical has its first-order lowering instead, and a free F, Cl or Br atom has its hydride's shift plus that lowering (an atom's from the DFT code's built-in PBE atom)."}, "check_against_measurements": "This reaction counts as unchecked, as the check had too few cases like it. On 30 measured transition metals' bond enthalpies (nearly all to F, Cl or methyl, and none of them to Zr or Hf), ωB97M-V is off by a mean of 18 kJ/mol (4.8%), and passes the marks that were set beforehand.", "check_of_the_search": "Of 139 random reactions that were searched again, with 2.5 times the effort and other random starts, 0 of 263 species and 2 of 32 saddles came out over 4 kJ/mol lower. The largest fall in a barrier was 41 kJ/mol (13%). The reaction enthalpies moved by a mean of 0.1 kJ/mol (0.04%). That leaves out 1 whose repeat hadn't ended.", "products_less_reactants": {"enthalpy_at_298_K_kJ_per_mol": {"ωB97M-V": 370.8, "PBE0-D3(BJ)": 352.5, "r²SCAN-D4": 341.5, "ωB97M(2)": 373.4, "CCSD(T)": 373.6}, "agreement": "The 5 values agree on its sign. They span 32 kJ/mol, or 9% of ωB97M-V's.", "its_parts_kJ_per_mol": {"ωB97M-V electronic energy": 379.6, "spin–orbit shift": 0.0, "PBE0-D3(BJ) zero-point energy": -9.6, "heating to 298 K": 0.8}, "PBE0-D3(BJ)_entropy_at_298_K_J_per_mol_K": 189, "ωB97M-V_Gibbs_energy_at_1_bar_kJ_per_mol": {"298 K": 315, "500 K": 275, "700 K": 236}, "D3(BJ)_dispersion's_part_of_PBE0's_value_kJ_per_mol": 27.5}, "the_broken_bond_in_PBE0-D3(BJ)": {"ligand": "NEtMe", "distances_Å": {"Zr–N": 2.048}, "bond_order": 0.95, "relaxed_force_constant_N_per_m": 270, "ligand's_intrinsic_charge_e": -0.33, "ligand's_Bader_charge_e": -0.59, "electronic_energy_to_part_the_unrelaxed_fragments_kJ_per_mol": 398, "their_relaxation_afterwards_kJ_per_mol": {"the rest": -35, "the ligand": -2}}, "ceilings_on_the_rate": {"method": "A rough ceiling, as no path was searched: the equilibrium constant, times the rate at which the two products would rejoin if every collision of hard spheres 5 Å across did so, and at most kT/h. A barrier to rejoining, a change of spin or the need to line up makes the real rate lower, perhaps by powers of ten. It's the forward rate alone, in the high-pressure limit, so a small molecule at a reactor's pressure can be far slower, and a surface far faster. The rates aren't checked against measurements, and an error of 10 kJ/mol changes one 8-fold at 300 °C. The methods share their entropies, whose error can be tenfold too, and isn't in the spread.", "200 °C": {"log10_of_the_rate_per_s": {"ωB97M-V": -21.2, "PBE0-D3(BJ)": -19.2, "r²SCAN-D4": -17.9, "ωB97M(2)": -21.5, "CCSD(T)": -21.5}, "spread_across_methods_in_powers_of_ten": 3.5, "in_ωB97M-V": {"set_by": "the products' parting", "ΔH_kJ_per_mol": 369, "log10_of_the_prefactor_of_exp(−ΔH/RT)_per_s": 19.6}}, "300 °C": {"log10_of_the_rate_per_s": {"ωB97M-V": -14.0, "PBE0-D3(BJ)": -12.4, "r²SCAN-D4": -11.4, "ωB97M(2)": -14.3, "CCSD(T)": -14.3}, "spread_across_methods_in_powers_of_ten": 2.9, "in_ωB97M-V": {"set_by": "the products' parting", "ΔH_kJ_per_mol": 368, "log10_of_the_prefactor_of_exp(−ΔH/RT)_per_s": 19.5}}, "400 °C": {"log10_of_the_rate_per_s": {"ωB97M-V": -9.0, "PBE0-D3(BJ)": -7.6, "r²SCAN-D4": -6.8, "ωB97M(2)": -9.2, "CCSD(T)": -9.3}, "spread_across_methods_in_powers_of_ten": 2.5, "in_ωB97M-V": {"set_by": "the products' parting", "ΔH_kJ_per_mol": 367, "log10_of_the_prefactor_of_exp(−ΔH/RT)_per_s": 19.4}}}, "species": [{"species": "Zr(NMe2)3(NEtMe)", "name": "tris(dimethylamido)(ethylmethylamido)zirconium", "formula": "C9H26N4Zr", "spin": "singlet", "starts_relaxed": {"by the learned potential": 40, "by DFT, until clearly higher": 2}, "in_PBE0-D3(BJ)": {"bonds_to_the_centre": [{"ligand": "NMe2", "count": 3, "distances_Å": {"Zr–N": 2.056}, "bond_order": 0.94, "relaxed_force_constant_N_per_m": 270, "ligand's_intrinsic_charge_e": -0.35}, {"ligand": "NEtMe", "count": 1, "distances_Å": {"Zr–N": 2.048}, "bond_order": 0.95, "relaxed_force_constant_N_per_m": 270, "ligand's_intrinsic_charge_e": -0.33}], "angles_degrees": {"N–Zr–N": [106, 108, 109, 111, 112]}, "centre's_charge_e": {"intrinsic": 1.37, "Bader": 2.39}, "dipole_moment_D": 0.37, "highest_filled_level_eV": -5.7, "orbital_gap_eV": 5.41, "zero_point_energy_kJ_per_mol": 926.7, "entropy_at_298_K_J_per_mol_K": 651, "strongest_harmonic_infrared_bands_[cm⁻¹,km/mol]": [[986, 384], [1282, 260], [2952, 230], [2959, 686], [2991, 312]], "atoms_Å": "Zr 0.000 0.000 0.000; C -0.302 -0.238 3.080; N 0.296 0.470 1.979; C 1.085 1.591 2.423; H -0.965 0.409 3.674; H 0.457 -0.642 3.767; H -0.904 -1.080 2.726; H 1.513 2.127 1.571; H 1.919 1.274 3.067; H 0.488 2.311 3.002; C -2.998 -0.261 -1.005; N -1.866 -0.810 -0.308; C -2.133 -2.127 0.211; H -2.768 0.730 -1.402; H -3.877 -0.163 -0.350; H -3.300 -0.893 -1.855; H -2.429 -2.829 -0.583; H -1.243 -2.547 0.692; H -2.940 -2.123 0.959; C 1.186 -2.278 -1.613; N 1.387 -1.438 -0.460; C 2.591 -1.774 0.253; H 1.131 -3.343 -1.340; H 0.250 -2.025 -2.123; H 1.999 -2.172 -2.346; H 2.587 -2.821 0.592; H 2.707 -1.140 1.134; H 3.486 -1.646 -0.376; C 2.022 1.147 -2.729; C 1.083 2.198 -2.176; N 0.245 1.697 -1.120; C -0.687 2.691 -0.639; H 2.669 0.746 -1.946; H 2.652 1.571 -3.513; H 1.464 0.312 -3.157; H 1.669 3.059 -1.815; H 0.457 2.589 -2.994; H -1.297 2.297 0.189; H -1.388 3.019 -1.420; H -0.179 3.585 -0.250"}}, {"species": "Zr(NMe2)3", "name": "tris(dimethylamido)zirconium", "formula": "C6H18N3Zr", "spin": "doublet", "⟨S²⟩_in_ωB97M-V": 0.752, "starts_relaxed": {"by the learned potential": 32, "by DFT, until clearly higher": 1}, "in_PBE0-D3(BJ)": {"bonds_to_the_centre": [{"ligand": "NMe2", "count": 3, "distances_Å": {"Zr–N": 2.038}, "bond_order": 1.01, "relaxed_force_constant_N_per_m": 280, "ligand's_intrinsic_charge_e": -0.32}], "angles_degrees": {"N–Zr–N": [120]}, "centre's_charge_e": {"intrinsic": 0.97, "Bader": 1.82}, "centre's_intrinsic_spin_population": 1.06, "dipole_moment_D": 0.15, "highest_filled_level_eV": -3.89, "orbital_gap_eV": 3.01, "zero_point_energy_kJ_per_mol": 639.4, "entropy_at_298_K_J_per_mol_K": 526, "strongest_harmonic_infrared_bands_[cm⁻¹,km/mol]": [[549, 135], [982, 383], [1288, 153], [2968, 727], [3006, 228]], "atoms_Å": "Zr 0.000 0.000 0.000; C 1.768 2.464 -0.883; N 0.737 1.900 -0.054; C 0.171 2.877 0.843; H 2.158 1.722 -1.584; H 1.389 3.305 -1.481; H 2.613 2.841 -0.289; H 0.935 3.313 1.503; H -0.584 2.424 1.495; H -0.311 3.705 0.303; C -2.217 -1.719 1.071; N -1.838 -0.353 0.808; C -2.877 0.574 1.168; H -1.401 -2.409 0.830; H -3.095 -2.025 0.484; H -2.457 -1.877 2.132; H -3.108 0.536 2.243; H -2.591 1.600 0.924; H -3.810 0.362 0.627; C 2.380 -1.300 -1.291; N 0.989 -1.499 -0.965; C 0.509 -2.780 -1.409; H 2.557 -1.315 -2.376; H 3.017 -2.074 -0.840; H 2.740 -0.338 -0.911; H -0.555 -2.899 -1.192; H 0.632 -2.901 -2.495; H 1.046 -3.610 -0.926"}}, {"species": "NEtMe", "name": "ethylmethylaminyl radical", "formula": "C3H8N", "smiles": "CC[N]C", "spin": "doublet", "⟨S²⟩_in_ωB97M-V": 0.754}], "run_times": ["search over shapes, conformers and spins, with the learned potential OrbMol-v2, 3 runs (12 to 40 atoms): 22 to 653 s each on 4 vCPUs (AMD EPYC, Intel Xeon).", "PBE0-D3(BJ) relaxations and vibrations, in the DFT code, 2 runs (28 to 40 atoms): 262 to 1,149 s each on 16 vCPUs (AMD EPYC).", "single points in four functionals, with PBE0's charges and bond orders, in the DFT code, 2 runs (28 to 40 atoms): 202 to 431 s each on 16 vCPUs (AMD EPYC).", "PBE0-D3(BJ) relaxations and vibrations, in the DFT code (12 atoms): 32 s on 4 vCPUs (AMD EPYC).", "single points in four functionals, with PBE0's charges and bond orders, in the DFT code (12 atoms): 47 s on 4 vCPUs (AMD EPYC).", "PBE0 single points without and with spin–orbit coupling, in the DFT code (40 atoms): 46 s on 16 vCPUs (AMD EPYC).", "CCSD(T) in a triple-zeta basis, and MP2 in a quadruple-zeta one, in the DFT code (40 atoms): 149 s on one H100.", "PBE0 single points without and with spin–orbit coupling, in the DFT code (28 atoms): 133 s on 8 vCPUs (AMD EPYC).", "CCSD(T) in a triple-zeta basis, and MP2 in a quadruple-zeta one, in the DFT code (28 atoms): 113 s on one H200.", "PBE0 single points without and with spin–orbit coupling, in the DFT code (12 atoms): 33 s on 4 vCPUs (AMD EPYC).", "CCSD(T) in a triple-zeta basis, and MP2 in a quadruple-zeta one, in the DFT code (12 atoms): 94 s on 8 vCPUs (AMD EPYC).", "PBE0-D3(BJ) single points of the two unrelaxed fragments, in the DFT code (28 atoms): 33 s on 16 vCPUs (AMD EPYC)."]}